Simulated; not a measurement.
{"material": "VNi₃ on InAlAs₂(001)", "family": "metallic compounds on III–V and II–VI semiconductors", "design": {"semiconductor": "InAlAs2", "face": "(001)", "contact": "VNi3"}, "name": "VNi₃ on InAlAs₂(001)", "semiconductor": "InAlAs2", "semiconductor_face": "(001)", "contact": "VNi3", "contact_structure": "relaxed from COD 1537762", "contact_space_group": "I4/mmm", "spin": "none, so any magnetic order is left out", "terminating_element": null, "segregated_element": null, "method": "Periodic cells of alternating semiconductor and contact, each with two interfaces and its own orientation of the contact, which takes the strain. The learned potential PET-MAD chose each cell's endings and arrangement. Our DFT code then relaxed all but the semiconductor's middle in r²SCAN (PAW, 480 eV). A barrier joins r²SCAN's Fermi level to the bulk's HSE06 band edges through the electrostatic potential in that middle, with spin–orbit coupling in the valence edge. It and the interface energy are means of the cell's two interfaces. The interface energy is against the bulk semiconductor and the strained contact, whose strain energy is the learned potential's, at the chemical potentials given, which are in the middle of any range that is left free, and against the pure element for any added atoms. That with no reservoir has each cell at the potentials that favour it least, of those that the two crystals allow with the difference between the two mixed elements held as given. A relaxation has settled once its forces are under 0.12 eV/Å and the next step promises under 0.03 eV, or once they are under 0.35 eV/Å and two steps have gained under 0.03 eV.", "check_against_measurements": {"summary": "This method failed its comparison with measurements on such contacts. Against 47 published barriers of cleanly laid contacts on III–V crystals, nearly all pure metals and two on an antimony-covered face, it was 0.30 eV off (root mean square), and 0.19 eV too low on average. The difference between two contacts on one crystal was 0.22 eV off, which is worse than the 0.17 eV of predicting none, though the difference between two semiconductors under one metal did beat that. These compounds, the ordered alloys and interface energies are unchecked. So these values are this method's, and aren't known to be a real contact's.", "properties": {}}, "notes": ["arsenic's chemical potential is against its layers as r²SCAN relaxed them, which lie much further apart than in grey arsenic", "every interface is clean and at 0 K; the search lets the outer 3 to 4 Å of each crystal mix, which for a reactive metal can take up most or all of the contact, as that may be only 11 Å thick", "the search is short and can miss the lowest arrangement, and the barriers have no image lowering or band bending", "the k-mesh is shifted to leave out the zone's centre, so states at a band's very edge aren't sampled; a negative barrier means that the Fermi level lies in the band, and its size is rough", "VASP supplied the band edges' small steps from the k-mesh to the true extrema, and the spin–orbit shift", "the two mixed elements' chemical potentials differ as the energies of formation of InAs and AlAs do, or as nearly as the contact allows", "InAlAs₂ is an ordered crystal, which stands for the alloy with equal parts"], "caution": "Some of these results are doubtful; see the notes after them.", "electron_barrier_eV": 0.6, "hole_barrier_eV": 0.76, "hse06_band_gap_eV": 1.36, "interface_energy_J_per_m2": 0.78, "interface_energy_with_no_reservoir_J_per_m2": 1.1, "values_are": "means over the cells", "cells_without_a_result": 0, "barrier_standard_error_eV": 0.1, "barrier_standard_error_is": "from the difference between a cell's two interfaces", "chemical_potentials_against_the_elements_eV": {"In": -0.37, "Al": -0.85, "As": -0.37, "V": -0.45, "Ni": -0.15}, "cells": [{"contact_face": "(101)", "contact_strains_percent": [4.7, 2.1], "area_angstrom2": 103.6, "formula": "Al24As56In24Ni98V28", "electron_barrier_eV": 0.49, "hole_barrier_eV": 0.87, "interface_energy_J_per_m2": 0.73, "k_mesh": [4, 2, 1], "largest_force_eV_per_angstrom": 0.042, "relaxation_settled": true, "thickest_mixed_layer_angstrom": 0.0, "contact_atoms": 126, "contact_atoms_over_3.6_angstrom_from_the_semiconductors": 70, "structure_from_the_learned_potential": {"lattice_angstrom": [[-8.311, 0.0, 0.0], [-4.156, -12.467, 0.0], [2.469, 5.659, 38.516]], "species": ["Ni", "Ni", "Ni", "Ni", "Ni", "Ni", "Ni", "V", "V", "V", "V", "V", "V", "V", "Ni", "Ni", "Ni", "Ni", "Ni", "Ni", "Ni", "Ni", "Ni", "Ni", "Ni", "Ni", "Ni", "Ni", "Ni", "Ni", "Ni", "Ni", "Ni", "Ni", "Ni", "As", "As", "As", "As", "As", "As", "As", "In", "In", "In", "In", "In", "In", "As", "As", "As", "As", "As", "As", "Al", "Al", "Al", "Al", "Al", "Al", "As", "As", "As", "As", "As", "As", "In", "In", "In", "In", "In", "In", "As", "As", "As", "As", "As", "As", "Al", "Al", "Al", "Al", "Al", "Al", "As", "As", "As", "As", "As", "As", "In", "In", "In", "In", "In", "In", "As", "As", "As", "As", "As", "As", "Al", "Al", "Al", "Al", "Al", "Al", "As", "As", "As", "As", "As", "As", "In", "In", "In", "In", "In", "In", "As", "As", "As", "As", "As", "As", "Al", "Al", "Al", "Al", "Al", "Al", "As", "As", "As", "As", "As", "As", "As", "Ni", "Ni", "Ni", "Ni", "Ni", "Ni", "Ni", "Ni", "Ni", "Ni", "Ni", "Ni", "Ni", "Ni", "V", "V", "V", "V", "V", "V", "V", "Ni", "Ni", "Ni", "Ni", "Ni", "Ni", "Ni", "Ni", "Ni", "Ni", "Ni", "Ni", "Ni", "Ni", "Ni", "Ni", "Ni", "Ni", "Ni", "Ni", "Ni", "V", "V", "V", "V", "V", "V", "V", "Ni", "Ni", "Ni", "Ni", "Ni", "Ni", "Ni", "Ni", "Ni", "Ni", "Ni", "Ni", "Ni", "Ni", "Ni", "Ni", "Ni", "Ni", "Ni", "Ni", "Ni", "V", "V", "V", "V", "V", "V", "V", "Ni", "Ni", "Ni", "Ni", "Ni", "Ni", "Ni", "Ni", "Ni", "Ni", "Ni", "Ni", "Ni", "Ni"], "cartesian_positions_angstrom": [[-7.53, -11.91, -15.966], [-7.52, -8.342, -15.972], [-7.532, -4.772, -15.965], [-3.368, -2.989, -15.949], [-7.523, -1.225, -15.946], [-3.376, -6.553, -15.946], [-11.686, -10.128, -15.944], [-9.263, -10.131, -15.192], [-9.264, -6.548, -15.19], [-5.092, -1.224, -15.166], [-5.092, -8.342, -15.175], [-9.247, -2.99, -15.162], [-5.093, -4.783, -15.159], [-5.092, -11.901, -15.154], [-6.744, -6.538, -14.482], [-6.741, -10.147, -14.48], [-2.581, -1.198, -14.448], [-6.741, -3.018, -14.446], [-2.601, -4.765, -14.442], [-10.914, -11.916, -14.441], [-10.943, -8.34, -14.438], [-8.554, -8.337, -13.705], [-8.532, -11.873, -13.657], [-8.531, -4.803, -13.652], [-4.363, -2.994, -13.64], [-8.517, -1.219, -13.633], [-4.369, -6.548, -13.618], [-4.368, -10.13, -13.616], [-6.004, -8.34, -12.915], [-10.197, -10.108, -12.789], [-10.197, -6.571, -12.787], [-6.027, -1.23, -12.752], [-1.868, -2.983, -12.748], [-6.002, -4.777, -12.72], [-6.001, -11.905, -12.711], [-7.699, -10.063, -12.384], [-7.692, -6.617, -12.379], [-3.555, -1.164, -12.354], [-7.7, -3.052, -12.338], [-3.47, -4.739, -12.281], [-11.776, -11.937, -12.275], [-3.486, -8.337, -12.235], [-1.996, -2.262, -10.254], [-6.16, -5.653, -10.253], [-6.159, -1.885, -10.246], [-6.163, -11.001, -10.249], [-10.366, -6.287, -10.239], [-10.376, -10.337, -10.237], [-8.262, -10.447, -8.64], [-8.26, -6.163, -8.637], [-4.164, -10.369, -8.628], [-4.154, -6.245, -8.63], [-4.102, -2.125, -8.608], [-8.261, -2.016, -8.604], [-8.284, -8.306, -7.308], [-8.312, -4.12, -7.244], [-4.187, -8.306, -7.256], [-4.145, -4.186, -7.238], [-4.159, -0.022, -7.245], [0.009, 0.045, -7.234], [-10.38, -8.311, -5.95], [-2.072, -4.15, -5.903], [-6.247, -8.311, -5.909], [-6.23, -4.156, -5.909], [-10.385, -12.472, -5.902], [-6.233, -12.466, -5.908], [-10.389, -10.389, -4.298], [-2.078, -6.233, -4.298], [-6.233, -10.389, -4.298], [-6.233, -6.233, -4.298], [-6.233, -2.078, -4.298], [-2.078, -2.078, -4.298], [-8.311, -10.389, -2.695], [-8.311, -6.233, -2.695], [-4.156, -10.389, -2.695], [-4.156, -6.233, -2.695], [-4.156, -2.078, -2.695], [-8.311, -2.078, -2.695], [-8.311, -8.311, -1.348], [-8.311, -4.156, -1.348], [-4.156, -8.311, -1.348], [-4.156, -4.156, -1.348], [-4.156, 0.0, -1.348], [0.0, 0.0, -1.348], [-10.389, -8.311, 0.0], [-2.078, -4.156, 0.0], [-6.233, -8.311, 0.0], [-6.233, -4.156, 0.0], [-10.389, -12.467, 0.0], [-6.233, -12.467, 0.0], [-10.389, -10.389, 1.603], [-2.078, -6.233, 1.603], [-6.233, -10.389, 1.603], [-6.233, -6.233, 1.603], [-6.233, -2.078, 1.603], [-2.078, -2.078, 1.603], [-8.311, -10.389, 3.206], [-8.311, -6.233, 3.206], [-4.156, -10.389, 3.206], [-4.156, -6.233, 3.206], [-4.156, -2.078, 3.206], [-8.311, -2.078, 3.206], [-8.311, -8.311, 4.554], [-8.311, -4.156, 4.554], [-4.156, -8.311, 4.554], [-4.156, -4.156, 4.554], [-4.156, 0.0, 4.554], [0.0, 0.0, 4.554], [-10.411, -8.309, 5.919], [-2.1, -4.169, 5.918], [-6.214, -8.317, 5.906], [-6.214, -4.164, 5.906], [-10.388, -12.478, 5.913], [-6.232, -12.467, 5.911], [-6.176, -6.241, 7.495], [-6.167, -2.092, 7.502], [-6.165, -10.389, 7.503], [-2.14, -2.083, 7.5], [-10.456, -10.395, 7.501], [-2.18, -6.239, 7.536], [-8.319, -6.252, 8.991], [-8.311, -10.399, 9.004], [-8.31, -2.101, 9.007], [-4.15, -2.146, 9.222], [-4.15, -10.34, 9.228], [-4.197, -6.242, 9.295], [-8.217, -4.184, 10.345], [-8.215, -8.321, 10.346], [-8.251, -0.064, 10.427], [-8.25, -12.43, 10.431], [-4.348, -4.207, 10.82], [-4.348, -8.271, 10.827], [-6.336, -9.765, 11.939], [-6.331, -2.72, 11.942], [-6.376, -6.242, 11.946], [-10.207, -8.063, 11.953], [-1.897, -4.419, 11.952], [-1.939, -0.814, 11.962], [-10.25, -11.668, 11.965], [-3.655, -6.24, 12.61], [-7.841, -0.811, 12.675], [-7.841, -11.675, 12.676], [-3.645, -9.773, 12.689], [-7.868, -8.046, 12.689], [-3.644, -2.716, 12.691], [-7.867, -4.438, 12.689], [-5.363, -4.479, 13.32], [-5.363, -8.007, 13.318], [-9.569, -6.242, 13.412], [-9.558, -9.854, 13.431], [-1.246, -2.63, 13.43], [-5.406, -0.969, 13.441], [-5.408, -11.518, 13.441], [-3.004, -8.015, 14.259], [-3.004, -4.473, 14.26], [-2.996, -0.914, 14.302], [-11.308, -11.575, 14.304], [-7.165, -9.822, 14.314], [-7.165, -2.666, 14.316], [-7.173, -6.244, 14.319], [-4.682, -6.244, 14.951], [-8.836, -8.029, 14.991], [-8.835, -4.457, 14.991], [-4.678, -2.702, 14.992], [-4.677, -9.786, 14.99], [-8.828, -11.603, 14.998], [-0.515, -0.884, 14.997], [-6.354, -4.463, 15.706], [-6.354, -8.022, 15.704], [-2.209, -6.242, 15.73], [-10.519, -9.797, 15.738], [-2.207, -2.688, 15.738], [-6.36, -0.898, 15.748], [-6.361, -11.588, 15.746], [-3.91, -8.012, 16.497], [-8.076, -9.807, 16.519], [-3.912, -11.576, 16.515], [-3.912, -0.911, 16.514], [-8.075, -2.68, 16.521], [-3.909, -4.475, 16.498], [-8.081, -6.243, 16.52], [-9.777, -8.02, 17.273], [-5.616, -9.799, 17.268], [-9.773, -11.584, 17.278], [-1.46, -0.905, 17.276], [-5.615, -2.691, 17.272], [-9.775, -4.468, 17.274], [-5.613, -6.244, 17.256], [-3.17, -6.244, 18.027], [-7.326, -8.024, 18.021], [-11.487, -9.797, 18.029], [-7.33, -11.588, 18.031], [-7.33, -0.898, 18.035], [-3.172, -2.691, 18.028], [-7.325, -4.465, 18.024], [-4.873, -8.02, 18.782], [-9.032, -9.801, 18.793], [-4.874, -11.581, 18.792], [-4.874, -0.902, 18.79], [-9.027, -2.683, 18.795], [-4.871, -4.467, 18.784], [-9.028, -6.244, 18.798], [-10.718, -8.022, 19.535], [-6.562, -9.804, 19.53], [-10.719, -11.581, 19.534], [-2.402, -0.902, 19.53], [-6.561, -2.684, 19.535], [-2.401, -4.467, 19.533], [-6.56, -6.246, 19.528], [-8.277, -8.029, 20.304], [-4.125, -9.799, 20.304], [-8.279, -11.584, 20.302], [-8.281, -0.899, 20.308], [-4.119, -2.686, 20.302], [-8.277, -4.467, 20.307], [-4.12, -6.249, 20.302], [-9.993, -6.249, 21.079], [-5.84, -8.028, 21.068], [-9.998, -9.801, 21.073], [-5.84, -11.582, 21.074], [-5.843, -0.899, 21.068], [-1.679, -2.683, 21.072], [-5.84, -4.467, 21.066], [-3.367, -8.024, 21.814], [-7.524, -9.804, 21.814], [-11.688, -11.577, 21.814], [-3.368, -0.896, 21.797], [-7.532, -2.681, 21.821], [-3.366, -4.468, 21.799], [-7.529, -6.251, 21.814]]}, "structure_relaxed_in_r2scan": {"lattice_angstrom": [[-8.311, 0.0, 0.0], [-4.156, -12.467, 0.0], [2.425, 5.653, 38.51]], "species": ["Ni", "Ni", "Ni", "Ni", "Ni", "Ni", "Ni", "V", "V", "V", "V", "V", "V", "V", "Ni", "Ni", "Ni", "Ni", "Ni", "Ni", "Ni", "Ni", "Ni", "Ni", "Ni", "Ni", "Ni", "Ni", "Ni", "Ni", "Ni", "Ni", "Ni", "Ni", "Ni", "As", "As", "As", "As", "As", "As", "As", "In", "In", "In", "In", "In", "In", "As", "As", "As", "As", "As", "As", "Al", "Al", "Al", "Al", "Al", "Al", "As", "As", "As", "As", "As", "As", "In", "In", "In", "In", "In", "In", "As", "As", "As", "As", "As", "As", "Al", "Al", "Al", "Al", "Al", "Al", "As", "As", "As", "As", "As", "As", "In", "In", "In", "In", "In", "In", "As", "As", "As", "As", "As", "As", "Al", "Al", "Al", "Al", "Al", "Al", "As", "As", "As", "As", "As", "As", "In", "In", "In", "In", "In", "In", "As", "As", "As", "As", "As", "As", "Al", "Al", "Al", "Al", "Al", "Al", "As", "As", "As", "As", "As", "As", "As", "Ni", "Ni", "Ni", "Ni", "Ni", "Ni", "Ni", "Ni", "Ni", "Ni", "Ni", "Ni", "Ni", "Ni", "V", "V", "V", "V", "V", "V", "V", "Ni", "Ni", "Ni", "Ni", "Ni", "Ni", "Ni", "Ni", "Ni", "Ni", "Ni", "Ni", "Ni", "Ni", "Ni", "Ni", "Ni", "Ni", "Ni", "Ni", "Ni", "V", "V", "V", "V", "V", "V", "V", "Ni", "Ni", "Ni", "Ni", "Ni", "Ni", "Ni", "Ni", "Ni", "Ni", "Ni", "Ni", "Ni", "Ni", "Ni", "Ni", "Ni", "Ni", "Ni", "Ni", "Ni", "V", "V", "V", "V", "V", "V", "V", "Ni", "Ni", "Ni", "Ni", "Ni", "Ni", "Ni", "Ni", "Ni", "Ni", "Ni", "Ni", "Ni", "Ni"], "cartesian_positions_angstrom": [[-7.498, -11.9, -15.951], [-7.478, -8.336, -15.962], [-7.498, -4.77, -15.948], [-3.333, -2.981, -15.933], [-7.488, -1.22, -15.93], [-3.342, -6.543, -15.931], [-11.654, -10.123, -15.93], [-9.236, -10.127, -15.171], [-9.237, -6.54, -15.169], [-5.064, -1.218, -15.142], [-5.063, -8.333, -15.143], [-9.221, -2.981, -15.14], [-5.072, -4.779, -15.14], [-5.071, -11.89, -15.136], [-6.701, -6.536, -14.472], [-6.699, -10.133, -14.473], [-2.546, -1.192, -14.451], [-6.703, -3.01, -14.45], [-2.559, -4.757, -14.44], [-10.872, -11.911, -14.439], [-10.898, -8.334, -14.448], [-8.536, -8.333, -13.725], [-8.525, -11.855, -13.654], [-8.527, -4.812, -13.649], [-4.363, -2.998, -13.644], [-8.52, -1.206, -13.636], [-4.356, -6.531, -13.627], [-4.358, -10.141, -13.622], [-6.0, -8.336, -12.879], [-10.177, -10.086, -12.789], [-10.18, -6.58, -12.785], [-6.018, -1.235, -12.754], [-1.864, -2.965, -12.748], [-5.994, -4.768, -12.702], [-5.998, -11.903, -12.694], [-7.667, -10.05, -12.371], [-7.664, -6.618, -12.367], [-3.534, -1.163, -12.357], [-7.675, -3.041, -12.346], [-3.409, -4.736, -12.264], [-11.712, -11.929, -12.259], [-3.461, -8.333, -12.245], [-2.026, -2.239, -10.266], [-6.199, -5.634, -10.248], [-6.187, -1.902, -10.261], [-6.199, -11.011, -10.243], [-10.403, -6.336, -10.248], [-10.404, -10.288, -10.249], [-8.29, -10.433, -8.632], [-8.29, -6.184, -8.63], [-4.184, -10.376, -8.627], [-4.181, -6.242, -8.625], [-4.124, -2.112, -8.607], [-8.281, -2.035, -8.605], [-8.312, -8.31, -7.3], [-8.342, -4.134, -7.249], [-4.211, -8.309, -7.264], [-4.169, -4.182, -7.245], [-4.188, -0.015, -7.249], [-0.013, 0.035, -7.243], [-10.405, -8.312, -5.936], [-2.095, -4.149, -5.892], [-6.263, -8.311, -5.901], [-6.251, -4.156, -5.903], [-10.407, -12.473, -5.892], [-6.252, -12.466, -5.903], [-10.389, -10.389, -4.298], [-2.078, -6.233, -4.298], [-6.233, -10.389, -4.298], [-6.233, -6.233, -4.298], [-6.233, -2.078, -4.298], [-2.078, -2.078, -4.298], [-8.311, -10.389, -2.695], [-8.311, -6.233, -2.695], [-4.156, -10.389, -2.695], [-4.156, -6.233, -2.695], [-4.156, -2.078, -2.695], [-8.311, -2.078, -2.695], [-8.311, -8.311, -1.348], [-8.311, -4.156, -1.348], [-4.156, -8.311, -1.348], [-4.156, -4.156, -1.348], [-4.156, 0.0, -1.348], [0.0, 0.0, -1.348], [-10.389, -8.311, 0.0], [-2.078, -4.156, 0.0], [-6.233, -8.311, 0.0], [-6.233, -4.156, 0.0], [-10.389, -12.467, 0.0], [-6.233, -12.467, 0.0], [-10.389, -10.389, 1.603], [-2.078, -6.233, 1.603], [-6.233, -10.389, 1.603], [-6.233, -6.233, 1.603], [-6.233, -2.078, 1.603], [-2.078, -2.078, 1.603], [-8.311, -10.389, 3.206], [-8.311, -6.233, 3.206], [-4.156, -10.389, 3.206], [-4.156, -6.233, 3.206], [-4.156, -2.078, 3.206], [-8.311, -2.078, 3.206], [-8.311, -8.311, 4.554], [-8.311, -4.156, 4.554], [-4.156, -8.311, 4.554], [-4.156, -4.156, 4.554], [-4.156, 0.0, 4.554], [0.0, 0.0, 4.554], [-10.404, -8.31, 5.907], [-2.093, -4.163, 5.908], [-6.216, -8.313, 5.897], [-6.216, -4.16, 5.897], [-10.387, -12.475, 5.905], [-6.231, -12.465, 5.904], [-6.171, -6.237, 7.497], [-6.16, -2.09, 7.502], [-6.161, -10.384, 7.502], [-2.128, -2.08, 7.503], [-10.442, -10.394, 7.503], [-2.178, -6.237, 7.524], [-8.318, -6.242, 8.982], [-8.297, -10.392, 9.015], [-8.296, -2.089, 9.018], [-4.139, -2.139, 9.212], [-4.141, -10.341, 9.215], [-4.183, -6.24, 9.27], [-8.207, -4.182, 10.344], [-8.207, -8.303, 10.344], [-8.238, -0.051, 10.434], [-8.237, -12.43, 10.432], [-4.275, -4.206, 10.793], [-4.275, -8.274, 10.796], [-6.274, -9.748, 11.944], [-6.27, -2.737, 11.945], [-6.314, -6.241, 11.96], [-10.197, -8.055, 11.951], [-1.886, -4.428, 11.951], [-1.939, -0.794, 11.946], [-10.251, -11.69, 11.946], [-3.711, -6.242, 12.625], [-7.844, -0.826, 12.68], [-7.845, -11.661, 12.68], [-3.691, -9.735, 12.696], [-7.848, -8.042, 12.682], [-3.694, -2.749, 12.696], [-7.848, -4.442, 12.681], [-5.382, -4.485, 13.37], [-5.382, -8.002, 13.368], [-9.59, -6.243, 13.4], [-9.578, -9.854, 13.412], [-1.267, -2.634, 13.412], [-5.408, -0.965, 13.448], [-5.409, -11.524, 13.447], [-3.01, -8.011, 14.284], [-3.01, -4.472, 14.284], [-2.988, -0.918, 14.311], [-11.3, -11.568, 14.311], [-7.158, -9.827, 14.33], [-7.159, -2.658, 14.33], [-7.173, -6.242, 14.34], [-4.675, -6.243, 14.965], [-8.846, -8.027, 14.975], [-8.845, -4.458, 14.975], [-4.676, -2.696, 14.993], [-4.675, -9.791, 14.992], [-8.831, -11.594, 14.986], [-0.52, -0.892, 14.986], [-6.362, -4.463, 15.719], [-6.361, -8.022, 15.718], [-2.21, -6.241, 15.735], [-10.521, -9.798, 15.737], [-2.209, -2.687, 15.737], [-6.362, -0.9, 15.751], [-6.362, -11.586, 15.75], [-3.914, -8.013, 16.498], [-8.085, -9.805, 16.512], [-3.916, -11.58, 16.507], [-3.915, -0.905, 16.506], [-8.085, -2.681, 16.514], [-3.913, -4.472, 16.499], [-8.092, -6.242, 16.516], [-9.789, -8.02, 17.29], [-5.626, -9.802, 17.287], [-9.786, -11.581, 17.294], [-1.472, -0.904, 17.294], [-5.626, -2.686, 17.29], [-9.787, -4.469, 17.291], [-5.625, -6.243, 17.277], [-3.185, -6.244, 18.032], [-7.346, -8.024, 18.021], [-11.501, -9.8, 18.03], [-7.349, -11.586, 18.029], [-7.348, -0.901, 18.034], [-3.187, -2.687, 18.028], [-7.345, -4.464, 18.024], [-4.885, -8.021, 18.783], [-9.042, -9.803, 18.794], [-4.888, -11.582, 18.79], [-4.885, -0.902, 18.787], [-9.039, -2.683, 18.796], [-4.881, -4.467, 18.784], [-9.038, -6.244, 18.802], [-10.724, -8.025, 19.537], [-6.568, -9.803, 19.531], [-10.725, -11.584, 19.536], [-2.409, -0.901, 19.533], [-6.567, -2.686, 19.534], [-2.407, -4.465, 19.537], [-6.566, -6.247, 19.53], [-8.284, -8.029, 20.31], [-4.129, -9.8, 20.311], [-8.282, -11.584, 20.309], [-8.285, -0.898, 20.314], [-4.122, -2.685, 20.305], [-8.283, -4.464, 20.315], [-4.124, -6.248, 20.31], [-10.006, -6.25, 21.084], [-5.852, -8.028, 21.073], [-10.011, -9.803, 21.08], [-5.851, -11.581, 21.078], [-5.854, -0.899, 21.07], [-1.69, -2.682, 21.078], [-5.85, -4.468, 21.068], [-3.378, -8.026, 21.806], [-7.535, -9.804, 21.804], [-11.697, -11.579, 21.809], [-3.38, -0.897, 21.795], [-7.54, -2.682, 21.811], [-3.378, -4.467, 21.796], [-7.541, -6.252, 21.807]]}}, {"contact_face": "(101)", "contact_strains_percent": [4.7, -4.7], "area_angstrom2": 69.1, "formula": "Al15As36In17Ni65V20", "electron_barrier_eV": 0.75, "hole_barrier_eV": 0.61, "interface_energy_J_per_m2": 0.8, "k_mesh": [4, 4, 1], "largest_force_eV_per_angstrom": 0.028, "relaxation_settled": true, "thickest_mixed_layer_angstrom": 0.0, "contact_atoms": 85, "contact_atoms_over_3.6_angstrom_from_the_semiconductors": 50, "structure_from_the_learned_potential": {"lattice_angstrom": [[-8.311, 0.0, 0.0], [-4.156, -8.311, 0.0], [4.834, 2.422, 38.175]], "species": ["Ni", "Ni", "Ni", "Ni", "Ni", "Ni", "Ni", "Ni", "Ni", "Ni", "V", "V", "V", "V", "V", "Ni", "Ni", "Ni", "Ni", "Ni", "Ni", "Ni", "Ni", "Ni", "Ni", "As", "As", "As", "In", "In", "In", "As", "As", "As", "As", "In", "Al", "Al", "Al", "Al", "As", "As", "As", "As", "As", "In", "In", "In", "In", "As", "As", "As", "As", "Al", "Al", "Al", "Al", "As", "As", "As", "As", "In", "In", "In", "In", "As", "As", "As", "As", "Al", "Al", "Al", "Al", "As", "As", "As", "As", "In", "In", "In", "In", "As", "As", "As", "As", "Al", "Al", "Al", "In", "As", "As", "As", "As", "Ni", "Ni", "Ni", "Ni", "Ni", "Ni", "Ni", "Ni", "Ni", "Ni", "V", "V", "V", "V", "V", "Ni", "Ni", "Ni", "Ni", "Ni", "Ni", "Ni", "Ni", "Ni", "Ni", "Ni", "Ni", "Ni", "Ni", "Ni", "V", "V", "V", "V", "V", "Ni", "Ni", "Ni", "Ni", "Ni", "Ni", "Ni", "Ni", "Ni", "Ni", "Ni", "Ni", "Ni", "Ni", "Ni", "V", "V", "V", "V", "V", "Ni", "Ni", "Ni", "Ni", "Ni"], "cartesian_positions_angstrom": [[-3.511, -3.297, -15.899], [-11.837, -6.64, -15.901], [-7.681, -1.646, -15.898], [-7.665, -4.989, -15.9], [-7.654, -8.298, -15.914], [-5.199, -4.969, -15.102], [-9.356, -3.32, -15.102], [-13.514, -8.299, -15.05], [-9.368, -6.633, -15.123], [-5.211, -1.652, -15.122], [-10.972, -4.975, -14.366], [-6.815, -3.312, -14.368], [-10.986, -8.297, -14.363], [-2.676, -1.65, -14.253], [-6.832, -6.638, -14.248], [-4.339, -3.248, -13.56], [-8.525, -1.681, -13.504], [-12.681, -6.609, -13.503], [-8.494, -5.038, -13.561], [-8.495, -8.297, -13.645], [-6.183, -8.302, -12.483], [-6.039, -4.941, -12.665], [-10.312, -6.67, -12.614], [-10.193, -3.347, -12.663], [-6.157, -1.609, -12.61], [-11.963, -4.799, -11.969], [-12.129, -8.3, -11.957], [-7.805, -3.486, -11.971], [-2.13, -1.878, -10.511], [-6.273, -6.415, -10.512], [-10.362, -6.243, -10.036], [-4.658, 0.007, -11.486], [-8.432, -2.017, -8.627], [-8.188, -6.161, -8.597], [-4.273, -6.282, -8.626], [-6.212, -2.047, -10.033], [-8.298, -4.088, -7.258], [-4.144, -4.211, -7.257], [-8.3, -8.306, -7.285], [-0.021, 0.004, -7.232], [-4.038, -2.139, -8.596], [-10.374, -4.168, -5.909], [-6.223, -4.143, -5.908], [-10.383, -8.311, -5.924], [-6.252, -8.31, -5.894], [-10.389, -6.233, -4.298], [-6.233, -6.233, -4.298], [-6.233, -2.078, -4.298], [-2.078, -2.078, -4.298], [-8.311, -6.233, -2.695], [-4.156, -6.233, -2.695], [-4.156, -2.078, -2.695], [-8.311, -2.078, -2.695], [-8.311, -4.156, -1.348], [-4.156, -4.156, -1.348], [-8.311, -8.311, -1.348], [0.0, 0.0, -1.348], [-10.389, -4.156, 0.0], [-6.233, -4.156, 0.0], [-10.389, -8.311, 0.0], [-6.233, -8.311, 0.0], [-10.389, -6.233, 1.603], [-6.233, -6.233, 1.603], [-6.233, -2.078, 1.603], [-2.078, -2.078, 1.603], [-8.311, -6.233, 3.206], [-4.156, -6.233, 3.206], [-4.156, -2.078, 3.206], [-8.311, -2.078, 3.206], [-8.311, -4.156, 4.554], [-4.156, -4.156, 4.554], [-8.311, -8.311, 4.554], [0.0, 0.0, 4.554], [-10.35, -4.141, 5.906], [-6.269, -4.134, 5.928], [-10.384, -8.348, 5.863], [-6.247, -8.297, 5.929], [-10.34, -6.276, 7.431], [-1.822, -2.062, 7.521], [-6.371, -6.202, 7.545], [-6.312, -2.045, 7.541], [-4.048, -2.231, 8.897], [-4.168, -6.223, 8.954], [-8.219, -2.164, 9.334], [-8.478, -6.406, 9.336], [-12.32, -8.241, 10.325], [-4.003, -4.202, 10.318], [-3.989, -0.312, 10.355], [-9.975, -5.806, 11.574], [-5.939, -0.803, 11.952], [-5.929, -7.602, 11.96], [-5.922, -4.216, 11.98], [-1.83, -2.598, 11.99], [-11.809, -7.611, 12.659], [-3.482, -4.206, 12.662], [-7.624, -2.537, 12.679], [-3.468, -0.86, 12.685], [-7.545, -5.878, 12.737], [-5.177, -5.9, 13.524], [-5.222, -2.52, 13.523], [-9.373, -7.503, 13.55], [-9.353, -4.202, 13.571], [-1.077, -0.93, 13.575], [-11.06, -5.882, 14.334], [-6.933, -4.205, 14.368], [-6.92, -7.533, 14.396], [-6.926, -0.896, 14.39], [-2.782, -2.56, 14.421], [-4.391, -4.216, 15.104], [-4.379, -7.544, 15.123], [-4.389, -0.883, 15.132], [-8.547, -5.875, 15.137], [-8.547, -2.55, 15.158], [-6.07, -5.873, 15.92], [-10.232, -7.532, 15.925], [-6.07, -2.553, 15.925], [-10.234, -4.222, 15.928], [-1.921, -0.886, 15.943], [-7.755, -4.216, 16.738], [-3.603, -5.874, 16.71], [-7.76, -7.537, 16.739], [-7.756, -0.886, 16.737], [-3.614, -2.556, 16.74], [-5.263, -4.218, 17.517], [-9.413, -5.878, 17.522], [-5.262, -7.535, 17.518], [-5.265, -0.885, 17.52], [-9.418, -2.557, 17.524], [-6.922, -2.55, 18.308], [-2.766, -4.22, 18.304], [-6.925, -5.878, 18.307], [-11.077, -7.532, 18.302], [-2.77, -0.893, 18.311], [-8.61, -4.215, 19.114], [-4.458, -5.875, 19.094], [-8.612, -7.537, 19.115], [-8.613, -0.887, 19.1], [-4.46, -2.553, 19.102], [-6.145, -4.215, 19.897], [-10.291, -5.876, 19.908], [-6.144, -7.538, 19.898], [-6.14, -0.88, 19.902], [-1.983, -2.56, 19.904], [-3.648, -4.222, 20.685], [-7.812, -5.878, 20.7], [-11.958, -7.531, 20.684], [-3.647, -0.899, 20.692], [-7.802, -2.545, 20.69], [-5.308, -2.55, 21.459], [-9.458, -4.219, 21.503], [-5.31, -5.878, 21.464], [-9.458, -7.536, 21.503], [-1.15, -0.893, 21.46]]}, "structure_relaxed_in_r2scan": {"lattice_angstrom": [[-8.311, 0.0, 0.0], [-4.156, -8.311, 0.0], [4.82, 2.424, 38.176]], "species": ["Ni", "Ni", "Ni", "Ni", "Ni", "Ni", "Ni", "Ni", "Ni", "Ni", "V", "V", "V", "V", "V", "Ni", "Ni", "Ni", "Ni", "Ni", "Ni", "Ni", "Ni", "Ni", "Ni", "As", "As", "As", "In", "In", "In", "As", "As", "As", "As", "In", "Al", "Al", "Al", "Al", "As", "As", "As", "As", "As", "In", "In", "In", "In", "As", "As", "As", "As", "Al", "Al", "Al", "Al", "As", "As", "As", "As", "In", "In", "In", "In", "As", "As", "As", "As", "Al", "Al", "Al", "Al", "As", "As", "As", "As", "In", "In", "In", "In", "As", "As", "As", "As", "Al", "Al", "Al", "In", "As", "As", "As", "As", "Ni", "Ni", "Ni", "Ni", "Ni", "Ni", "Ni", "Ni", "Ni", "Ni", "V", "V", "V", "V", "V", "Ni", "Ni", "Ni", "Ni", "Ni", "Ni", "Ni", "Ni", "Ni", "Ni", "Ni", "Ni", "Ni", "Ni", "Ni", "V", "V", "V", "V", "V", "Ni", "Ni", "Ni", "Ni", "Ni", "Ni", "Ni", "Ni", "Ni", "Ni", "Ni", "Ni", "Ni", "Ni", "Ni", "V", "V", "V", "V", "V", "Ni", "Ni", "Ni", "Ni", "Ni"], "cartesian_positions_angstrom": [[-3.509, -3.303, -15.916], [-11.846, -6.648, -15.908], [-7.686, -1.644, -15.91], [-7.666, -4.993, -15.913], [-7.656, -8.303, -15.916], [-5.198, -4.976, -15.106], [-9.349, -3.323, -15.1], [-13.511, -8.303, -15.038], [-9.366, -6.635, -15.109], [-5.212, -1.657, -15.116], [-10.977, -4.983, -14.385], [-6.817, -3.31, -14.388], [-10.994, -8.302, -14.373], [-2.701, -1.661, -14.254], [-6.854, -6.635, -14.248], [-4.333, -3.267, -13.568], [-8.548, -1.688, -13.502], [-12.706, -6.604, -13.5], [-8.487, -5.026, -13.556], [-8.494, -8.306, -13.632], [-6.176, -8.305, -12.521], [-6.053, -4.95, -12.69], [-10.32, -6.646, -12.614], [-10.211, -3.339, -12.685], [-6.157, -1.644, -12.616], [-11.966, -4.809, -11.974], [-12.085, -8.301, -11.98], [-7.785, -3.463, -11.985], [-2.124, -1.855, -10.537], [-6.269, -6.441, -10.545], [-10.37, -6.272, -10.027], [-4.66, 0.009, -11.471], [-8.446, -2.022, -8.621], [-8.174, -6.165, -8.607], [-4.284, -6.279, -8.624], [-6.223, -2.016, -10.022], [-8.298, -4.096, -7.254], [-4.143, -4.208, -7.254], [-8.295, -8.304, -7.28], [-0.023, 0.005, -7.227], [-4.027, -2.134, -8.604], [-10.377, -4.17, -5.9], [-6.222, -4.139, -5.901], [-10.381, -8.31, -5.917], [-6.25, -8.31, -5.881], [-10.389, -6.233, -4.298], [-6.233, -6.233, -4.298], [-6.233, -2.078, -4.298], [-2.078, -2.078, -4.298], [-8.311, -6.233, -2.695], [-4.156, -6.233, -2.695], [-4.156, -2.078, -2.695], [-8.311, -2.078, -2.695], [-8.311, -4.156, -1.348], [-4.156, -4.156, -1.348], [-8.311, -8.311, -1.348], [0.0, 0.0, -1.348], [-10.389, -4.156, 0.0], [-6.233, -4.156, 0.0], [-10.389, -8.311, 0.0], [-6.233, -8.311, 0.0], [-10.389, -6.233, 1.603], [-6.233, -6.233, 1.603], [-6.233, -2.078, 1.603], [-2.078, -2.078, 1.603], [-8.311, -6.233, 3.206], [-4.156, -6.233, 3.206], [-4.156, -2.078, 3.206], [-8.311, -2.078, 3.206], [-8.311, -4.156, 4.554], [-4.156, -4.156, 4.554], [-8.311, -8.311, 4.554], [0.0, 0.0, 4.554], [-10.354, -4.143, 5.907], [-6.262, -4.129, 5.926], [-10.382, -8.335, 5.866], [-6.247, -8.3, 5.928], [-10.325, -6.269, 7.448], [-1.818, -2.067, 7.526], [-6.362, -6.201, 7.538], [-6.31, -2.036, 7.544], [-4.047, -2.223, 8.914], [-4.164, -6.21, 8.959], [-8.214, -2.161, 9.322], [-8.45, -6.382, 9.346], [-12.336, -8.239, 10.313], [-4.03, -4.193, 10.335], [-4.016, -0.295, 10.359], [-10.016, -5.803, 11.578], [-5.961, -0.804, 11.95], [-5.944, -7.613, 11.955], [-5.935, -4.209, 11.985], [-1.816, -2.606, 12.0], [-11.799, -7.602, 12.672], [-3.474, -4.195, 12.695], [-7.607, -2.547, 12.694], [-3.469, -0.867, 12.704], [-7.548, -5.88, 12.728], [-5.171, -5.905, 13.508], [-5.212, -2.518, 13.526], [-9.37, -7.512, 13.542], [-9.344, -4.208, 13.565], [-1.067, -0.932, 13.561], [-11.039, -5.888, 14.34], [-6.918, -4.211, 14.382], [-6.911, -7.534, 14.404], [-6.906, -0.904, 14.41], [-2.763, -2.555, 14.437], [-4.395, -4.224, 15.092], [-4.384, -7.542, 15.107], [-4.391, -0.885, 15.128], [-8.54, -5.88, 15.117], [-8.542, -2.548, 15.147], [-6.07, -5.876, 15.924], [-10.223, -7.529, 15.933], [-6.059, -2.56, 15.931], [-10.227, -4.227, 15.932], [-1.91, -0.886, 15.946], [-7.763, -4.221, 16.726], [-3.613, -5.877, 16.698], [-7.764, -7.539, 16.73], [-7.761, -0.885, 16.726], [-3.619, -2.565, 16.732], [-5.274, -4.219, 17.53], [-9.421, -5.878, 17.53], [-5.268, -7.535, 17.531], [-5.271, -0.887, 17.532], [-9.422, -2.559, 17.532], [-6.931, -2.551, 18.304], [-2.772, -4.221, 18.297], [-6.932, -5.878, 18.306], [-11.083, -7.532, 18.297], [-2.776, -0.893, 18.304], [-8.62, -4.222, 19.114], [-4.458, -5.876, 19.093], [-8.621, -7.538, 19.115], [-8.619, -0.888, 19.095], [-4.462, -2.557, 19.1], [-6.15, -4.216, 19.898], [-10.302, -5.877, 19.909], [-6.148, -7.539, 19.9], [-6.148, -0.884, 19.902], [-1.991, -2.561, 19.902], [-3.65, -4.226, 20.683], [-7.815, -5.878, 20.695], [-11.96, -7.531, 20.679], [-3.654, -0.898, 20.68], [-7.81, -2.547, 20.68], [-5.312, -2.554, 21.466], [-9.462, -4.222, 21.506], [-5.318, -5.874, 21.469], [-9.46, -7.533, 21.508], [-1.156, -0.889, 21.462]]}}, {"contact_face": "(101)", "contact_strains_percent": [-1.2, -5.4], "area_angstrom2": 103.6, "formula": "Al24As56In24Ni104V32", "electron_barrier_eV": 0.55, "hole_barrier_eV": 0.81, "interface_energy_J_per_m2": 0.8, "rough_electron_barriers_at_the_semiconductors_upper_and_lower_faces_from_the_field_in_its_middle_eV": [0.86, 0.25], "k_mesh": [4, 2, 1], "largest_force_eV_per_angstrom": 0.038, "relaxation_settled": true, "thickest_mixed_layer_angstrom": 0.0, "contact_atoms": 136, "contact_atoms_over_3.6_angstrom_from_the_semiconductors": 77, "structure_from_the_learned_potential": {"lattice_angstrom": [[4.156, 8.311, 0.0], [-8.311, 8.311, 0.0], [-0.265, 2.307, 38.881]], "species": ["Ni", "Ni", "Ni", "Ni", "Ni", "Ni", "Ni", "Ni", "Ni", "Ni", "Ni", "Ni", "Ni", "Ni", "Ni", "Ni", "V", "V", "V", "V", "V", "V", "V", "V", "Ni", "Ni", "Ni", "Ni", "Ni", "Ni", "Ni", "Ni", "Ni", "Ni", "Ni", "Ni", "Ni", "Ni", "Ni", "Ni", "As", "As", "As", "As", "As", "As", "As", "In", "In", "In", "In", "In", "In", "As", "As", "As", "As", "As", "As", "As", "Al", "Al", "Al", "Al", "Al", "Al", "As", "As", "As", "As", "As", "As", "In", "In", "In", "In", "In", "In", "As", "As", "As", "As", "As", "As", "Al", "Al", "Al", "Al", "Al", "Al", "As", "As", "As", "As", "As", "As", "In", "In", "In", "In", "In", "In", "As", "As", "As", "As", "As", "As", "Al", "Al", "Al", "Al", "Al", "Al", "As", "As", "As", "As", "As", "As", "In", "In", "In", "In", "In", "In", "As", "As", "As", "As", "As", "As", "Al", "Al", "Al", "Al", "Al", "Al", "As", "As", "As", "As", "As", "As", "Ni", "Ni", "Ni", "Ni", "Ni", "Ni", "Ni", "Ni", "Ni", "Ni", "Ni", "Ni", "Ni", "Ni", "Ni", "Ni", "V", "V", "V", "V", "V", "V", "V", "V", "Ni", "Ni", "Ni", "Ni", "Ni", "Ni", "Ni", "Ni", "Ni", "Ni", "Ni", "Ni", "Ni", "Ni", "Ni", "Ni", "Ni", "Ni", "Ni", "Ni", "Ni", "Ni", "Ni", "Ni", "V", "V", "V", "V", "V", "V", "V", "V", "Ni", "Ni", "Ni", "Ni", "Ni", "Ni", "Ni", "Ni", "Ni", "Ni", "Ni", "Ni", "Ni", "Ni", "Ni", "Ni", "Ni", "Ni", "Ni", "Ni", "Ni", "Ni", "Ni", "Ni", "V", "V", "V", "V", "V", "V", "V", "V", "Ni", "Ni", "Ni", "Ni", "Ni", "Ni", "Ni", "Ni"], "cartesian_positions_angstrom": [[-5.441, 12.728, -16.436], [1.844, 8.574, -16.418], [-4.414, 8.569, -16.421], [-1.794, 10.66, -16.422], [-2.835, 14.812, -16.419], [-0.782, 6.484, -16.416], [-3.349, 4.412, -16.406], [0.263, 2.327, -16.414], [-0.409, 8.786, -15.624], [-4.048, 10.876, -15.63], [0.606, 4.616, -15.618], [-1.429, 12.95, -15.617], [3.242, 6.719, -15.606], [-6.663, 8.775, -15.611], [-3.03, 6.695, -15.601], [-1.962, 2.544, -15.575], [-3.632, 13.144, -14.855], [-2.626, 8.978, -14.852], [1.0, 6.89, -14.854], [-6.293, 11.049, -14.842], [-0.537, 0.651, -14.808], [-0.006, 11.047, -14.816], [-5.239, 6.881, -14.808], [-1.604, 4.813, -14.752], [2.424, 5.037, -14.077], [-4.918, 9.232, -14.044], [-1.282, 7.124, -14.007], [1.358, 9.149, -13.993], [-2.271, 11.34, -13.999], [-3.844, 5.027, -13.952], [-0.225, 2.969, -13.928], [-3.336, 15.466, -13.91], [-3.571, 7.41, -13.151], [0.201, 5.366, -13.132], [-4.595, 11.506, -13.112], [-0.911, 9.512, -13.081], [-2.541, 3.076, -12.923], [2.588, 7.237, -12.912], [-7.09, 9.526, -12.896], [-1.942, 13.659, -12.894], [-3.188, 9.725, -12.442], [-4.228, 13.746, -12.402], [-1.059, 1.177, -12.364], [0.292, 7.654, -12.343], [1.471, 3.589, -12.352], [-5.744, 7.704, -12.307], [-0.624, 11.8, -12.306], [-2.121, 5.444, -11.967], [2.162, 6.469, -10.412], [-6.331, 10.038, -10.355], [-2.042, 2.763, -10.314], [-1.953, 14.124, -10.286], [-2.068, 9.656, -9.967], [-2.057, 6.86, -9.741], [0.102, 10.358, -8.674], [-4.099, 14.554, -8.668], [-4.265, 10.344, -8.671], [-0.03, 2.115, -8.662], [0.073, 6.266, -8.61], [-4.118, 6.244, -8.516], [0.016, 12.395, -7.241], [-4.213, 8.362, -7.19], [-4.176, 12.468, -7.31], [-0.013, 0.022, -7.297], [0.026, 4.137, -7.258], [0.072, 8.34, -7.223], [-2.091, 12.462, -5.948], [-6.282, 8.315, -5.897], [-6.218, 12.475, -5.921], [2.118, 8.307, -5.894], [-2.058, 4.146, -5.919], [-2.067, 8.321, -5.934], [-2.078, 10.389, -4.298], [-6.233, 6.233, -4.298], [-6.233, 10.389, -4.298], [2.078, 6.233, -4.298], [2.078, 10.389, -4.298], [-2.078, 6.233, -4.298], [0.0, 10.389, -2.695], [-4.156, 6.233, -2.695], [-4.156, 10.389, -2.695], [-4.156, 14.545, -2.695], [0.0, 2.078, -2.695], [0.0, 6.233, -2.695], [0.0, 12.467, -1.348], [-4.156, 8.311, -1.348], [-4.156, 12.467, -1.348], [0.0, 0.0, -1.348], [0.0, 4.156, -1.348], [0.0, 8.311, -1.348], [-2.078, 12.467, 0.0], [-6.233, 8.311, 0.0], [-6.233, 12.467, 0.0], [2.078, 8.311, 0.0], [-2.078, 4.156, 0.0], [-2.078, 8.311, 0.0], [-2.078, 10.389, 1.603], [-6.233, 6.233, 1.603], [-6.233, 10.389, 1.603], [2.078, 6.233, 1.603], [2.078, 10.389, 1.603], [-2.078, 6.233, 1.603], [0.0, 10.389, 3.206], [-4.156, 6.233, 3.206], [-4.156, 10.389, 3.206], [-4.156, 14.545, 3.206], [0.0, 2.078, 3.206], [0.0, 6.233, 3.206], [0.0, 12.467, 4.554], [-4.156, 8.311, 4.554], [-4.156, 12.467, 4.554], [0.0, 0.0, 4.554], [0.0, 4.156, 4.554], [0.0, 8.311, 4.554], [-2.076, 12.38, 5.903], [-6.197, 8.323, 5.894], [-6.235, 12.511, 5.923], [2.052, 8.251, 5.864], [-2.085, 4.181, 5.922], [-2.088, 8.327, 5.933], [-6.042, 6.189, 7.404], [1.906, 10.328, 7.419], [-6.132, 10.416, 7.476], [1.933, 6.26, 7.58], [-2.143, 6.275, 7.57], [-1.988, 10.359, 7.63], [-0.036, 2.13, 8.834], [-4.071, 14.742, 8.851], [-4.159, 6.112, 9.217], [-4.127, 10.546, 9.24], [0.028, 10.023, 9.282], [-0.094, 6.421, 9.32], [-0.678, 4.168, 10.014], [-0.09, 0.155, 10.229], [-3.915, 12.768, 10.252], [-3.663, 3.902, 10.236], [-0.409, 7.991, 11.532], [-4.061, 10.119, 11.734], [2.166, 9.942, 11.835], [-1.618, 12.321, 11.863], [-6.541, 8.133, 11.896], [-2.982, 6.117, 11.923], [-5.189, 14.31, 11.979], [0.625, 3.87, 12.049], [-1.927, 3.964, 12.057], [-0.099, 10.411, 12.444], [3.578, 8.285, 12.577], [-3.831, 12.476, 12.61], [-2.6, 8.329, 12.609], [-5.271, 6.276, 12.665], [0.924, 6.188, 12.678], [-6.313, 10.411, 12.704], [1.21, 8.508, 13.441], [-2.379, 10.645, 13.455], [-0.374, 2.322, 13.512], [-1.319, 6.428, 13.517], [-3.92, 4.415, 13.515], [-4.908, 8.596, 13.521], [-3.407, 14.804, 13.551], [-6.011, 12.699, 13.633], [-0.981, 8.775, 14.231], [1.548, 10.857, 14.313], [-2.029, 12.958, 14.362], [-4.618, 10.863, 14.363], [-7.219, 8.797, 14.37], [-0.006, 4.618, 14.39], [-3.585, 6.738, 14.393], [2.622, 6.713, 14.406], [3.008, 8.966, 15.109], [-3.179, 8.998, 15.131], [-0.629, 11.05, 15.126], [0.415, 6.894, 15.15], [-2.199, 4.806, 15.158], [-4.241, 13.146, 15.166], [-5.811, 6.914, 15.167], [-6.879, 11.041, 15.176], [0.768, 9.188, 15.92], [-0.821, 2.942, 15.945], [-1.814, 7.117, 15.947], [-2.855, 11.283, 15.952], [-4.434, 5.036, 15.951], [-5.447, 9.196, 15.955], [-3.902, 15.437, 15.967], [1.8, 5.032, 15.977], [-3.052, 3.165, 16.777], [2.159, 7.334, 16.79], [-2.512, 13.573, 16.795], [-1.464, 9.409, 16.764], [-0.447, 5.248, 16.794], [-7.717, 9.406, 16.785], [-5.108, 11.488, 16.782], [-4.06, 7.34, 16.786], [2.516, 9.603, 17.574], [-4.742, 13.771, 17.594], [-1.11, 11.687, 17.585], [-0.07, 7.533, 17.586], [0.96, 3.373, 17.587], [-6.299, 7.539, 17.591], [-3.694, 9.618, 17.582], [-2.669, 5.455, 17.584], [-1.271, 3.576, 18.388], [-4.378, 16.05, 18.396], [-4.893, 5.664, 18.392], [0.297, 9.811, 18.387], [1.335, 5.66, 18.394], [-5.933, 9.82, 18.386], [-3.337, 11.898, 18.394], [-2.293, 7.74, 18.387], [-3.511, 3.8, 19.208], [1.686, 7.958, 19.21], [-2.984, 14.195, 19.213], [-1.946, 10.036, 19.206], [-0.913, 5.879, 19.211], [0.125, 1.723, 19.205], [-5.586, 12.116, 19.206], [-4.541, 7.964, 19.206], [2.034, 10.25, 20.026], [-5.234, 14.408, 20.029], [-1.597, 12.332, 20.031], [-0.562, 8.173, 20.032], [0.474, 4.018, 20.021], [-6.79, 8.18, 20.024], [-4.195, 10.256, 20.025], [-3.155, 6.098, 20.026], [3.444, 8.383, 20.832], [-3.83, 12.537, 20.835], [-0.195, 10.455, 20.835], [0.841, 6.3, 20.829], [-6.427, 10.461, 20.822], [-5.377, 6.308, 20.83], [-2.792, 8.378, 20.83], [-1.754, 4.223, 20.831], [-0.342, 2.348, 21.628], [-3.45, 14.824, 21.627], [-3.97, 4.429, 21.637], [1.212, 8.581, 21.636], [-6.067, 12.734, 21.631], [-5.015, 8.583, 21.631], [-2.426, 10.658, 21.634], [-1.389, 6.498, 21.646]]}, "structure_relaxed_in_r2scan": {"lattice_angstrom": [[4.156, 8.311, 0.0], [-8.311, 8.311, 0.0], [-0.258, 2.31, 38.901]], "species": ["Ni", "Ni", "Ni", "Ni", "Ni", "Ni", "Ni", "Ni", "Ni", "Ni", "Ni", "Ni", "Ni", "Ni", "Ni", "Ni", "V", "V", "V", "V", "V", "V", "V", "V", "Ni", "Ni", "Ni", "Ni", "Ni", "Ni", "Ni", "Ni", "Ni", "Ni", "Ni", "Ni", "Ni", "Ni", "Ni", "Ni", "As", "As", "As", "As", "As", "As", "As", "In", "In", "In", "In", "In", "In", "As", "As", "As", "As", "As", "As", "As", "Al", "Al", "Al", "Al", "Al", "Al", "As", "As", "As", "As", "As", "As", "In", "In", "In", "In", "In", "In", "As", "As", "As", "As", "As", "As", "Al", "Al", "Al", "Al", "Al", "Al", "As", "As", "As", "As", "As", "As", "In", "In", "In", "In", "In", "In", "As", "As", "As", "As", "As", "As", "Al", "Al", "Al", "Al", "Al", "Al", "As", "As", "As", "As", "As", "As", "In", "In", "In", "In", "In", "In", "As", "As", "As", "As", "As", "As", "Al", "Al", "Al", "Al", "Al", "Al", "As", "As", "As", "As", "As", "As", "Ni", "Ni", "Ni", "Ni", "Ni", "Ni", "Ni", "Ni", "Ni", "Ni", "Ni", "Ni", "Ni", "Ni", "Ni", "Ni", "V", "V", "V", "V", "V", "V", "V", "V", "Ni", "Ni", "Ni", "Ni", "Ni", "Ni", "Ni", "Ni", "Ni", "Ni", "Ni", "Ni", "Ni", "Ni", "Ni", "Ni", "Ni", "Ni", "Ni", "Ni", "Ni", "Ni", "Ni", "Ni", "V", "V", "V", "V", "V", "V", "V", "V", "Ni", "Ni", "Ni", "Ni", "Ni", "Ni", "Ni", "Ni", "Ni", "Ni", "Ni", "Ni", "Ni", "Ni", "Ni", "Ni", "Ni", "Ni", "Ni", "Ni", "Ni", "Ni", "Ni", "Ni", "V", "V", "V", "V", "V", "V", "V", "V", "Ni", "Ni", "Ni", "Ni", "Ni", "Ni", "Ni", "Ni"], "cartesian_positions_angstrom": [[-5.449, 12.723, -16.448], [1.838, 8.58, -16.427], [-4.426, 8.558, -16.428], [-1.803, 10.657, -16.433], [-2.842, 14.804, -16.435], [-0.798, 6.473, -16.424], [-3.36, 4.41, -16.42], [0.248, 2.316, -16.426], [-0.413, 8.782, -15.614], [-4.054, 10.875, -15.62], [0.599, 4.611, -15.609], [-1.434, 12.944, -15.602], [3.239, 6.72, -15.597], [-6.675, 8.765, -15.591], [-3.044, 6.694, -15.582], [-1.969, 2.543, -15.559], [-3.643, 13.146, -14.862], [-2.635, 8.976, -14.879], [0.995, 6.898, -14.88], [-6.302, 11.042, -14.866], [-0.553, 0.654, -14.804], [-0.02, 11.045, -14.822], [-5.258, 6.876, -14.811], [-1.619, 4.817, -14.769], [2.42, 5.027, -14.085], [-4.93, 9.226, -14.041], [-1.282, 7.113, -14.011], [1.343, 9.141, -13.98], [-2.274, 11.334, -13.993], [-3.852, 5.032, -13.94], [-0.224, 2.97, -13.941], [-3.353, 15.454, -13.916], [-3.554, 7.426, -13.142], [0.207, 5.358, -13.147], [-4.601, 11.503, -13.127], [-0.933, 9.475, -13.104], [-2.519, 3.084, -12.958], [2.563, 7.208, -12.907], [-7.1, 9.516, -12.881], [-1.943, 13.634, -12.887], [-3.194, 9.732, -12.46], [-4.223, 13.728, -12.399], [-1.069, 1.145, -12.347], [0.294, 7.639, -12.345], [1.485, 3.567, -12.366], [-5.748, 7.662, -12.324], [-0.6, 11.756, -12.315], [-2.11, 5.441, -11.978], [2.168, 6.498, -10.4], [-6.325, 10.038, -10.349], [-2.06, 2.794, -10.319], [-1.966, 14.126, -10.273], [-2.052, 9.675, -9.986], [-2.054, 6.873, -9.747], [0.104, 10.359, -8.66], [-4.112, 14.56, -8.647], [-4.246, 10.366, -8.67], [-0.048, 2.102, -8.663], [0.053, 6.263, -8.603], [-4.095, 6.252, -8.524], [0.022, 12.4, -7.242], [-4.208, 8.372, -7.2], [-4.181, 12.471, -7.3], [-0.015, 0.022, -7.291], [0.02, 4.123, -7.263], [0.066, 8.338, -7.221], [-2.089, 12.467, -5.941], [-6.278, 8.317, -5.892], [-6.226, 12.475, -5.913], [2.112, 8.308, -5.882], [-2.057, 4.148, -5.908], [-2.069, 8.321, -5.922], [-2.078, 10.389, -4.298], [-6.233, 6.233, -4.298], [-6.233, 10.389, -4.298], [2.078, 6.233, -4.298], [2.078, 10.389, -4.298], [-2.078, 6.233, -4.298], [0.0, 10.389, -2.695], [-4.156, 6.233, -2.695], [-4.156, 10.389, -2.695], [-4.156, 14.545, -2.695], [0.0, 2.078, -2.695], [0.0, 6.233, -2.695], [0.0, 12.467, -1.348], [-4.156, 8.311, -1.348], [-4.156, 12.467, -1.348], [0.0, 0.0, -1.348], [0.0, 4.156, -1.348], [0.0, 8.311, -1.348], [-2.078, 12.467, 0.0], [-6.233, 8.311, 0.0], [-6.233, 12.467, 0.0], [2.078, 8.311, 0.0], [-2.078, 4.156, 0.0], [-2.078, 8.311, 0.0], [-2.078, 10.389, 1.603], [-6.233, 6.233, 1.603], [-6.233, 10.389, 1.603], [2.078, 6.233, 1.603], [2.078, 10.389, 1.603], [-2.078, 6.233, 1.603], [0.0, 10.389, 3.206], [-4.156, 6.233, 3.206], [-4.156, 10.389, 3.206], [-4.156, 14.545, 3.206], [0.0, 2.078, 3.206], [0.0, 6.233, 3.206], [0.0, 12.467, 4.554], [-4.156, 8.311, 4.554], [-4.156, 12.467, 4.554], [0.0, 0.0, 4.554], [0.0, 4.156, 4.554], [0.0, 8.311, 4.554], [-2.082, 12.371, 5.884], [-6.198, 8.328, 5.881], [-6.232, 12.513, 5.918], [2.059, 8.245, 5.853], [-2.082, 4.186, 5.913], [-2.092, 8.334, 5.918], [-6.038, 6.181, 7.374], [1.91, 10.323, 7.4], [-6.128, 10.416, 7.478], [1.936, 6.258, 7.584], [-2.164, 6.287, 7.568], [-1.986, 10.362, 7.633], [-0.032, 2.13, 8.822], [-4.064, 14.75, 8.84], [-4.194, 6.145, 9.197], [-4.131, 10.561, 9.248], [0.042, 10.03, 9.252], [-0.101, 6.435, 9.291], [-0.658, 4.178, 9.987], [-0.069, 0.162, 10.214], [-3.933, 12.784, 10.252], [-3.68, 3.923, 10.209], [-0.411, 8.002, 11.538], [-4.06, 10.121, 11.727], [2.135, 9.962, 11.826], [-1.612, 12.315, 11.881], [-6.553, 8.121, 11.907], [-2.982, 6.12, 11.93], [-5.208, 14.316, 11.979], [0.585, 3.89, 12.06], [-1.921, 3.971, 12.046], [-0.102, 10.395, 12.512], [3.571, 8.298, 12.562], [-3.836, 12.464, 12.618], [-2.6, 8.333, 12.626], [-5.271, 6.274, 12.664], [0.912, 6.189, 12.69], [-6.328, 10.417, 12.708], [1.224, 8.506, 13.45], [-2.382, 10.64, 13.445], [-0.372, 2.316, 13.518], [-1.326, 6.443, 13.525], [-3.915, 4.421, 13.502], [-4.912, 8.595, 13.494], [-3.409, 14.803, 13.528], [-6.013, 12.696, 13.615], [-0.967, 8.777, 14.247], [1.565, 10.848, 14.328], [-2.024, 12.958, 14.373], [-4.616, 10.861, 14.357], [-7.222, 8.799, 14.382], [-0.008, 4.63, 14.41], [-3.582, 6.72, 14.397], [2.63, 6.708, 14.415], [3.007, 8.965, 15.105], [-3.181, 8.994, 15.106], [-0.627, 11.048, 15.109], [0.423, 6.898, 15.139], [-2.202, 4.805, 15.143], [-4.242, 13.142, 15.147], [-5.812, 6.917, 15.143], [-6.875, 11.044, 15.161], [0.77, 9.192, 15.942], [-0.813, 2.94, 15.961], [-1.807, 7.121, 15.953], [-2.852, 11.272, 15.953], [-4.434, 5.027, 15.958], [-5.444, 9.194, 15.956], [-3.896, 15.43, 15.972], [1.8, 5.03, 15.979], [-3.051, 3.168, 16.779], [2.16, 7.338, 16.792], [-2.516, 13.573, 16.79], [-1.471, 9.414, 16.766], [-0.447, 5.255, 16.796], [-7.717, 9.406, 16.784], [-5.109, 11.495, 16.78], [-4.063, 7.339, 16.776], [2.516, 9.607, 17.59], [-4.744, 13.773, 17.603], [-1.11, 11.686, 17.592], [-0.069, 7.537, 17.596], [0.959, 3.375, 17.596], [-6.298, 7.538, 17.598], [-3.694, 9.618, 17.587], [-2.672, 5.458, 17.584], [-1.269, 3.575, 18.394], [-4.376, 16.047, 18.402], [-4.896, 5.661, 18.394], [0.295, 9.809, 18.396], [1.334, 5.657, 18.401], [-5.934, 9.816, 18.389], [-3.336, 11.895, 18.396], [-2.295, 7.736, 18.39], [-3.509, 3.798, 19.216], [1.687, 7.953, 19.224], [-2.985, 14.192, 19.221], [-1.947, 10.032, 19.211], [-0.914, 5.877, 19.218], [0.125, 1.722, 19.217], [-5.586, 12.112, 19.214], [-4.541, 7.963, 19.213], [2.034, 10.252, 20.038], [-5.234, 14.406, 20.041], [-1.596, 12.332, 20.04], [-0.561, 8.175, 20.044], [0.476, 4.017, 20.033], [-6.787, 8.178, 20.032], [-4.194, 10.256, 20.033], [-3.156, 6.1, 20.033], [3.447, 8.38, 20.837], [-3.826, 12.531, 20.839], [-0.192, 10.454, 20.845], [0.84, 6.294, 20.836], [-6.425, 10.453, 20.829], [-5.376, 6.305, 20.839], [-2.791, 8.37, 20.835], [-1.752, 4.221, 20.837], [-0.339, 2.34, 21.644], [-3.451, 14.816, 21.643], [-3.967, 4.427, 21.654], [1.212, 8.58, 21.655], [-6.066, 12.727, 21.647], [-5.012, 8.578, 21.647], [-2.428, 10.65, 21.65], [-1.387, 6.49, 21.657]]}}], "notes_on_the_results": {"notes": ["in cells 1, 2 and 3 the two interfaces together are rich in the semiconductor's anions, as the search could choose among a face's endings and add atoms; a real contact with fewer to draw on could have another barrier", "the search could add or remove atoms at the chemical potentials given, as if from a reservoir, and the interface energy includes what that gained; had the two crystals been their only source, with pure elements left over or the alloy's proportions shifted, the same cells would give 1.10 J/m², or less if those elements reacted in turn", "along (001) this ordered alloy is a stack of pure planes, and the search tried only three of each face's four endings, so which parent compound's layer meets the contact, and a surplus of up to a plane, may come from that limit or from only a slight preference"]}, "run_times": ["structure search with the learned potential PET-MAD, 6 runs (153 to 240 atoms): 683 to 1,778 s each on 16 vCPUs (AMD EPYC).", "r²SCAN relaxation in our DFT code, 2 runs (230 to 240 atoms): 200 to 596 s each on 60 vCPUs (AMD EPYC).", "r²SCAN single point in our DFT code (230 atoms): 707 s on 60 vCPUs (AMD EPYC).", "r²SCAN relaxation in our DFT code (153 atoms): 345 s on 16 vCPUs (Intel Xeon).", "r²SCAN single point in our DFT code, 2 runs (153 to 240 atoms): 334 to 725 s each on 60 vCPUs (AMD EPYC, Intel Xeon)."]}